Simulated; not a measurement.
{"series": "dissociative adsorption, as the site's atoms change (reaction: SiCl₄(g) → SiCl₃* + Cl*; crystal: Si; face: (001)-2×1; cover of the other sites: H; site: neighbouring atoms of two dimers in one row)", "what_changes": "the site's atoms", "about": "These values are gathered from the members' own records, and the series may have further members that aren't given here. A pair of members is compared in the methods that have both. The methods disagree on it if two put it in opposite orders, each by more than any stated margin, and it's otherwise too close to tell if one is within that margin. Signs are counted likewise. A percentage is null where the mean size is within the margin. Agreement between methods doesn't show that they're right.", "quantities": [{"quantity": "the barrier from the lowest earlier minimum on the surface to the saddle, in eV", "methods_and_checks": ["Plane-wave PAW DFT on slabs in the DFT code, with no zero-point terms. A learned potential proposed the structures, r²SCAN+rVV10 converged them, and any other method is a single point on those. This sort of step missed our check against measurements. Against 3 measured activation energies of hydrides' and HCl's sticking on Si(001) and Ge(001), with zero-point terms added and the lowest of our mechanisms for each, r²SCAN+rVV10 was off by 0.33 eV on average (98% of their mean size), and too low in each. On the same structures the error was 0.26 eV (77%) in HSE06-D3(BJ), 0.21 eV (62%) in rev-vdW-DF2, 0.19 eV (57%) in RPBE. An apparent activation energy of sticking is only a rough measure of the saddle's energy from the gas. RPBE has no dispersion term, so can put a state that dispersion binds, as it does a large adsorbed molecule, far too high. The methods' agreement is therefore also counted without it."], "members": [{"member": "at neighbouring atoms of two dimers in one row (bare Ge and bare Ge)", "note": "Its own record lists a doubt.", "r²SCAN+rVV10": 0.39, "HSE06-D3(BJ)": 0.36, "rev-vdW-DF2": 0.22, "RPBE": 0.44}, {"member": "at neighbouring atoms of two dimers in one row (bare Si and bare Ge)", "r²SCAN+rVV10": 0.38, "HSE06-D3(BJ)": 0.35, "rev-vdW-DF2": 0.17, "RPBE": 0.44}, {"member": "at neighbouring atoms of two dimers in one row (bare Si and bare Si)", "r²SCAN+rVV10": 0.46, "HSE06-D3(BJ)": 0.49, "rev-vdW-DF2": 0.25, "RPBE": 0.54}], "agreement": {"margin": 0.03, "all methods but RPBE": {"on_each_member's_sign": {"agree": 3, "disagree": 0}, "on_each_pair's_order": {"agree": 1, "disagree": 0, "too_close_to_tell": 2}}, "all methods": {"on_each_member's_sign": {"agree": 3, "disagree": 0}, "on_each_pair's_order": {"agree": 1, "disagree": 0, "too_close_to_tell": 2}}, "HSE06-D3(BJ) against r²SCAN+rVV10": {"on_each_member's_sign": {"agree": 3, "disagree": 0}, "on_each_pair's_order": {"agree": 2, "disagree": 0, "too_close_to_tell": 1}, "mean_difference": -0.01, "mean_absolute_difference_as_percent_of_the_mean_size": 7.3, "mean_absolute_difference_in_changes_between_members_as_percent_of_their_mean_size": 75.0}, "rev-vdW-DF2 against r²SCAN+rVV10": {"on_each_member's_sign": {"agree": 3, "disagree": 0}, "on_each_pair's_order": {"agree": 1, "disagree": 0, "too_close_to_tell": 2}, "mean_difference": -0.197, "mean_absolute_difference_as_percent_of_the_mean_size": 48.0, "mean_absolute_difference_in_changes_between_members_as_percent_of_their_mean_size": 50.0}, "RPBE against r²SCAN+rVV10": {"on_each_member's_sign": {"agree": 3, "disagree": 0}, "on_each_pair's_order": {"agree": 2, "disagree": 0, "too_close_to_tell": 1}, "mean_difference": 0.0633, "mean_absolute_difference_as_percent_of_the_mean_size": 15.4, "mean_absolute_difference_in_changes_between_members_as_percent_of_their_mean_size": 37.5}}}, {"quantity": "the largest rise on the whole way from the reactants to the products, any desorption included, in eV", "methods_and_checks": ["Plane-wave PAW DFT on slabs in the DFT code, with no zero-point terms. A learned potential proposed the structures, r²SCAN+rVV10 converged them, and any other method is a single point on those. This sort of step missed our check against measurements. Against 3 measured activation energies of hydrides' and HCl's sticking on Si(001) and Ge(001), with zero-point terms added and the lowest of our mechanisms for each, r²SCAN+rVV10 was off by 0.33 eV on average (98% of their mean size), and too low in each. On the same structures the error was 0.26 eV (77%) in HSE06-D3(BJ), 0.21 eV (62%) in rev-vdW-DF2, 0.19 eV (57%) in RPBE. An apparent activation energy of sticking is only a rough measure of the saddle's energy from the gas. RPBE has no dispersion term, so can put a state that dispersion binds, as it does a large adsorbed molecule, far too high. The methods' agreement is therefore also counted without it."], "members": [{"member": "at neighbouring atoms of two dimers in one row (bare Ge and bare Ge)", "note": "Its own record lists a doubt.", "r²SCAN+rVV10": 0.39, "HSE06-D3(BJ)": 0.36, "rev-vdW-DF2": 0.22, "RPBE": 0.66}, {"member": "at neighbouring atoms of two dimers in one row (bare Si and bare Ge)", "r²SCAN+rVV10": 0.38, "HSE06-D3(BJ)": 0.35, "rev-vdW-DF2": 0.17, "RPBE": 0.65}, {"member": "at neighbouring atoms of two dimers in one row (bare Si and bare Si)", "r²SCAN+rVV10": 0.46, "HSE06-D3(BJ)": 0.49, "rev-vdW-DF2": 0.25, "RPBE": 0.81}], "agreement": {"margin": 0.03, "all methods but RPBE": {"on_each_member's_sign": {"agree": 3, "disagree": 0}, "on_each_pair's_order": {"agree": 1, "disagree": 0, "too_close_to_tell": 2}}, "all methods": {"on_each_member's_sign": {"agree": 3, "disagree": 0}, "on_each_pair's_order": {"agree": 1, "disagree": 0, "too_close_to_tell": 2}}, "HSE06-D3(BJ) against r²SCAN+rVV10": {"on_each_member's_sign": {"agree": 3, "disagree": 0}, "on_each_pair's_order": {"agree": 2, "disagree": 0, "too_close_to_tell": 1}, "mean_difference": -0.01, "mean_absolute_difference_as_percent_of_the_mean_size": 7.3, "mean_absolute_difference_in_changes_between_members_as_percent_of_their_mean_size": 75.0}, "rev-vdW-DF2 against r²SCAN+rVV10": {"on_each_member's_sign": {"agree": 3, "disagree": 0}, "on_each_pair's_order": {"agree": 1, "disagree": 0, "too_close_to_tell": 2}, "mean_difference": -0.197, "mean_absolute_difference_as_percent_of_the_mean_size": 48.0, "mean_absolute_difference_in_changes_between_members_as_percent_of_their_mean_size": 50.0}, "RPBE against r²SCAN+rVV10": {"on_each_member's_sign": {"agree": 3, "disagree": 0}, "on_each_pair's_order": {"agree": 2, "disagree": 0, "too_close_to_tell": 1}, "mean_difference": 0.297, "mean_absolute_difference_as_percent_of_the_mean_size": 72.4, "mean_absolute_difference_in_changes_between_members_as_percent_of_their_mean_size": 100.0}}}, {"quantity": "the saddle's energy from the gas, in eV", "methods_and_checks": ["Plane-wave PAW DFT on slabs in the DFT code, with no zero-point terms. A learned potential proposed the structures, r²SCAN+rVV10 converged them, and any other method is a single point on those. This sort of step missed our check against measurements. Against 3 measured activation energies of hydrides' and HCl's sticking on Si(001) and Ge(001), with zero-point terms added and the lowest of our mechanisms for each, r²SCAN+rVV10 was off by 0.33 eV on average (98% of their mean size), and too low in each. On the same structures the error was 0.26 eV (77%) in HSE06-D3(BJ), 0.21 eV (62%) in rev-vdW-DF2, 0.19 eV (57%) in RPBE. An apparent activation energy of sticking is only a rough measure of the saddle's energy from the gas. RPBE has no dispersion term, so can put a state that dispersion binds, as it does a large adsorbed molecule, far too high. The methods' agreement is therefore also counted without it."], "members": [{"member": "at neighbouring atoms of two dimers in one row (bare Ge and bare Ge)", "note": "Its own record lists a doubt.", "r²SCAN+rVV10": 0.04, "HSE06-D3(BJ)": -0.14, "rev-vdW-DF2": -0.15, "RPBE": 0.66}, {"member": "at neighbouring atoms of two dimers in one row (bare Si and bare Ge)", "r²SCAN+rVV10": 0.04, "HSE06-D3(BJ)": -0.14, "rev-vdW-DF2": -0.17, "RPBE": 0.65}, {"member": "at neighbouring atoms of two dimers in one row (bare Si and bare Si)", "r²SCAN+rVV10": 0.09, "HSE06-D3(BJ)": -0.07, "rev-vdW-DF2": -0.14, "RPBE": 0.81}], "agreement": {"margin": 0.03, "all methods but RPBE": {"on_each_member's_sign": {"agree": 0, "disagree": 3}, "on_each_pair's_order": {"agree": 0, "disagree": 0, "too_close_to_tell": 3}}, "all methods": {"on_each_member's_sign": {"agree": 0, "disagree": 3}, "on_each_pair's_order": {"agree": 0, "disagree": 0, "too_close_to_tell": 3}}, "HSE06-D3(BJ) against r²SCAN+rVV10": {"on_each_member's_sign": {"agree": 0, "disagree": 3}, "on_each_pair's_order": {"agree": 2, "disagree": 0, "too_close_to_tell": 1}, "mean_difference": -0.173, "mean_absolute_difference_as_percent_of_the_mean_size": 305.9, "mean_absolute_difference_in_changes_between_members_as_percent_of_their_mean_size": 40.0}, "rev-vdW-DF2 against r²SCAN+rVV10": {"on_each_member's_sign": {"agree": 0, "disagree": 3}, "on_each_pair's_order": {"agree": 0, "disagree": 0, "too_close_to_tell": 3}, "mean_difference": -0.21, "mean_absolute_difference_as_percent_of_the_mean_size": 370.6, "mean_absolute_difference_in_changes_between_members_as_percent_of_their_mean_size": 80.0}, "RPBE against r²SCAN+rVV10": {"on_each_member's_sign": {"agree": 3, "disagree": 0}, "on_each_pair's_order": {"agree": 2, "disagree": 0, "too_close_to_tell": 1}, "mean_difference": 0.65, "mean_absolute_difference_as_percent_of_the_mean_size": 1147.1, "mean_absolute_difference_in_changes_between_members_as_percent_of_their_mean_size": 220.0}}}, {"quantity": "the adsorption energy, in eV", "methods_and_checks": ["Plane-wave PAW DFT on slabs in the DFT code, with no zero-point terms. A learned potential proposed the structures, r²SCAN+rVV10 converged them, and any other method is a single point on those. This sort of step missed our check against measurements. Against 3 measured activation energies of hydrides' and HCl's sticking on Si(001) and Ge(001), with zero-point terms added and the lowest of our mechanisms for each, r²SCAN+rVV10 was off by 0.33 eV on average (98% of their mean size), and too low in each. On the same structures the error was 0.26 eV (77%) in HSE06-D3(BJ), 0.21 eV (62%) in rev-vdW-DF2, 0.19 eV (57%) in RPBE. An apparent activation energy of sticking is only a rough measure of the saddle's energy from the gas. RPBE has no dispersion term, so can put a state that dispersion binds, as it does a large adsorbed molecule, far too high. The methods' agreement is therefore also counted without it."], "members": [{"member": "at neighbouring atoms of two dimers in one row (bare Ge and bare Ge)", "note": "Its own record lists a doubt.", "r²SCAN+rVV10": -0.35, "HSE06-D3(BJ)": -0.5, "rev-vdW-DF2": -0.37, "RPBE": 0.22}, {"member": "at neighbouring atoms of two dimers in one row (bare Si and bare Ge)", "r²SCAN+rVV10": -0.34, "HSE06-D3(BJ)": -0.49, "rev-vdW-DF2": -0.34, "RPBE": 0.2}, {"member": "at neighbouring atoms of two dimers in one row (bare Si and bare Si)", "r²SCAN+rVV10": -0.37, "HSE06-D3(BJ)": -0.56, "rev-vdW-DF2": -0.39, "RPBE": 0.27}], "agreement": {"margin": 0.03, "all methods but RPBE": {"on_each_member's_sign": {"agree": 3, "disagree": 0}, "on_each_pair's_order": {"agree": 0, "disagree": 0, "too_close_to_tell": 3}}, "all methods": {"on_each_member's_sign": {"agree": 0, "disagree": 3}, "on_each_pair's_order": {"agree": 0, "disagree": 2, "too_close_to_tell": 1}}, "HSE06-D3(BJ) against r²SCAN+rVV10": {"on_each_member's_sign": {"agree": 3, "disagree": 0}, "on_each_pair's_order": {"agree": 0, "disagree": 0, "too_close_to_tell": 3}, "mean_difference": -0.163, "mean_absolute_difference_as_percent_of_the_mean_size": 46.2, "mean_absolute_difference_in_changes_between_members_as_percent_of_their_mean_size": null}, "rev-vdW-DF2 against r²SCAN+rVV10": {"on_each_member's_sign": {"agree": 3, "disagree": 0}, "on_each_pair's_order": {"agree": 0, "disagree": 0, "too_close_to_tell": 3}, "mean_difference": -0.0133, "mean_absolute_difference_as_percent_of_the_mean_size": 3.8, "mean_absolute_difference_in_changes_between_members_as_percent_of_their_mean_size": null}, "RPBE against r²SCAN+rVV10": {"on_each_member's_sign": {"agree": 0, "disagree": 3}, "on_each_pair's_order": {"agree": 0, "disagree": 0, "too_close_to_tell": 3}, "mean_difference": 0.583, "mean_absolute_difference_as_percent_of_the_mean_size": 165.1, "mean_absolute_difference_in_changes_between_members_as_percent_of_their_mean_size": null}}}, {"quantity": "the reaction energy, in eV", "methods_and_checks": ["Plane-wave PAW DFT on slabs in the DFT code, with no zero-point terms. A learned potential proposed the structures, r²SCAN+rVV10 converged them, and any other method is a single point on those. This sort of step missed our check against measurements. Against 3 measured activation energies of hydrides' and HCl's sticking on Si(001) and Ge(001), with zero-point terms added and the lowest of our mechanisms for each, r²SCAN+rVV10 was off by 0.33 eV on average (98% of their mean size), and too low in each. On the same structures the error was 0.26 eV (77%) in HSE06-D3(BJ), 0.21 eV (62%) in rev-vdW-DF2, 0.19 eV (57%) in RPBE. An apparent activation energy of sticking is only a rough measure of the saddle's energy from the gas. RPBE has no dispersion term, so can put a state that dispersion binds, as it does a large adsorbed molecule, far too high. The methods' agreement is therefore also counted without it."], "members": [{"member": "at neighbouring atoms of two dimers in one row (bare Ge and bare Ge)", "note": "Its own record lists a doubt.", "r²SCAN+rVV10": -1.97, "HSE06-D3(BJ)": -2.27, "rev-vdW-DF2": -1.93, "RPBE": -1.1}, {"member": "at neighbouring atoms of two dimers in one row (bare Si and bare Ge)", "r²SCAN+rVV10": -2.45, "HSE06-D3(BJ)": -2.73, "rev-vdW-DF2": -2.44, "RPBE": -1.6}, {"member": "at neighbouring atoms of two dimers in one row (bare Si and bare Si)", "r²SCAN+rVV10": -2.62, "HSE06-D3(BJ)": -2.91, "rev-vdW-DF2": -2.68, "RPBE": -1.75}], "agreement": {"margin": 0.03, "all methods but RPBE": {"on_each_member's_sign": {"agree": 3, "disagree": 0}, "on_each_pair's_order": {"agree": 3, "disagree": 0}}, "all methods": {"on_each_member's_sign": {"agree": 3, "disagree": 0}, "on_each_pair's_order": {"agree": 3, "disagree": 0}}, "HSE06-D3(BJ) against r²SCAN+rVV10": {"on_each_member's_sign": {"agree": 3, "disagree": 0}, "on_each_pair's_order": {"agree": 3, "disagree": 0}, "mean_difference": -0.29, "mean_absolute_difference_as_percent_of_the_mean_size": 12.4, "mean_absolute_difference_in_changes_between_members_as_percent_of_their_mean_size": 3.1}, "rev-vdW-DF2 against r²SCAN+rVV10": {"on_each_member's_sign": {"agree": 3, "disagree": 0}, "on_each_pair's_order": {"agree": 3, "disagree": 0}, "mean_difference": -0.00333, "mean_absolute_difference_as_percent_of_the_mean_size": 1.6, "mean_absolute_difference_in_changes_between_members_as_percent_of_their_mean_size": 15.4}, "RPBE against r²SCAN+rVV10": {"on_each_member's_sign": {"agree": 3, "disagree": 0}, "on_each_pair's_order": {"agree": 3, "disagree": 0}, "mean_difference": 0.863, "mean_absolute_difference_as_percent_of_the_mean_size": 36.8, "mean_absolute_difference_in_changes_between_members_as_percent_of_their_mean_size": 3.1}}}]}